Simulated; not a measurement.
{"formula": "FeS2", "space_group": "Pa-3", "property": "an insulator's onset of absorption, refractive index and limiting solar efficiency", "method": {"name": "an absorption spectrum, starting from the crystal as relaxed in r²SCAN", "program": "dft", "settings": {"gap": "G0W0", "wavelength": 589, "thickness": 500}, "run_in": "r²SCAN", "by_quantity": ["optical gap: r²SCAN with independent particles and G₀W₀'s gap, where absorption reaches 1 per μm", "band gap: G₀W₀ from r²SCAN", "birefringence: r²SCAN with independent particles and G₀W₀'s gap, at long wavelengths; in size", "electronic permittivity: r²SCAN with independent particles and G₀W₀'s gap", "refractive index: r²SCAN with independent particles and G₀W₀'s gap, at long wavelengths"], "in_general": "Direct transitions are summed as independent particles, usually on r²SCAN's bands, and all are moved by one shift, to the chosen method's least direct gap. Excitons, local fields, phonons and spin–orbit coupling are left out. G₀W₀'s gap includes the DFT code's correction for its incomplete basis. Abbe numbers are typically a quarter too high, and absorption near the edge is often only half the measured. The DFT code gives the shifted dielectric function and the gap's transitions, from few k-points, since it interpolates by k·p theory. Our own scripts work out the absorption, indices, Kane energy and a film's limiting efficiency under NREL's ASTM G173 spectrum.", "caveats": ["A shift to G₀W₀'s gap, with no excitons to draw the absorption back down, tends to make the index and its dispersion too low, most where the gap is wide."]}, "notes": ["A shift to G₀W₀'s gap, with no excitons to draw the absorption back down, tends to make the index and its dispersion too low, most where the gap is wide. Our tests of the index and the Abbe number were with HSE06's gap."], "caution": "Some of these results are doubtful; see the notes after them.", "values": {"photon_energy_at_which_absorption_reaches_1_per_μm_in_eV": "1.81 (0.80 eV above the gap)", "height_of_the_onset_of_absorption_above_the_band_gap_in_eV": 0.8, "Kane_energy_of_the_transition_across_the_least_direct_gap_in_eV": 0.0, "spread_of_the_onset_of_absorption_between_polarisations_in_eV": 0, "absorption_coefficient_at_589_nm_in_per_μm": 11.35, "limiting_solar_efficiency_of_a_film_500_nm_thick_in_%": 16.2, "refractive_index_at_589_nm": 5.19, "refractive_index_at_589_nm_if_that_lies_below_the_direct_gap": null, "long-wave_refractive_index_by_independent_particles": 3.86, "electronic_permittivity_by_independent_particles": 14.9, "birefringence_at_589_nm": 0, "birefringence_at_589_nm_if_that_lies_below_the_direct_gap": null, "long-wave_birefringence_by_independent_particles": 0, "Abbe_number": null, "band_gap_by_G₀W₀_to_which_the_spectrum_is_moved_in_eV": 1.02}, "structure": {"cell": {"a": 5.403}, "sites": [["Fe", "4a", 0, 0, 0], ["S", "8c", 0.385, 0.385, 0.385]], "relaxed_in": "r²SCAN", "starting_structure": "a measured one from the Crystallography Open Database"}, "notes_on_the_results": {"notes": ["Optical spectrum by independent particles, in the DFT code with r²SCAN, without excitons, local fields, phonons or spin–orbit coupling. Every transition is moved up by 0.07 eV, which makes the least direct gap the same as in G₀W₀ from r²SCAN, 1.06 eV. The band gap in G₀W₀ from r²SCAN is 1.02 eV, and without phonons nothing is absorbed between the two.", "The transition across r²SCAN's least direct gap, at Γ, is forbidden or nearly so: its Kane energy 2|p|²/m is under 0.01 eV. The first one at that point whose mean Kane energy is 1 eV or more lies 0.84 eV higher.", "Averaged over polarisations, absorption reaches 1 per μm (10⁴ cm⁻¹) at 1.81 eV, which is 0.80 eV above the band gap of 1.02 eV, and 10 per μm at 2.08 eV. At 589 nm (2.10 eV) it is 11 per μm. Direct absorption that is under 1 per μm, but can still matter in a thick piece, begins at the least direct gap of 1.06 eV.", "Up to 8 eV, the mean ε₂ has a peak of 23 at 2.9 eV.", "With the ions held, the mean permittivity is 14.90 in the static limit, for a long-wave index of 3.86. At 589 nm the refractive index is 5.19. That photon's energy lies above the direct gap, so the index there is the real part of a complex one, and can change fast with the wavelength. The index rises by 0.2621 from 656 to 486 nm, for an Abbe number of 16.0, which doesn't count, since the crystal absorbs at or near those wavelengths.", "Sunlight (AM1.5G) offers 47.2 mA/cm² above the band gap of 1.02 eV, of which a film 500 nm thick on a mirror, with no reflection at its front, absorbs 24.8. With only the radiative loss of a perfect absorber with that gap, the film's efficiency would be 16.2%.", "The compact d levels of Fe converge very slowly with the basis in GW, so where they form a band edge, the gap rests on the DFT code's correction for that basis, and may be off by a few tenths of an eV. If the gap lies between d levels of Fe, it is among the least sure in GW, and two starts can differ by over 0.5 eV."], "on_the_method": {"caveats": ["The compact d levels of Fe converge very slowly with the basis in GW, so where they form a band edge, the gap rests on the DFT code's correction for that basis, and may be off by a few tenths of an eV."]}}, "run_times": {"this_calculation": ["G₀W₀@r²SCAN quasiparticle energies with their ground state, 2 runs (12 atoms, 414 bands, 100 eV screening cutoff): 2.5 min (32 k-points) and 4.2 min (54 k-points) on 4 vCPUs (Intel Xeon).", "G₀W₀@r²SCAN quasiparticle energies without the basis correction, with their ground state (12 atoms, 54 k-points, 414 bands, 100 eV screening cutoff): 29 s on 4 vCPUs (Intel Xeon).", "G₀W₀@r²SCAN quasiparticle energies with the basis correction, with their ground state (12 atoms, 54 k-points, 279 bands, 100 eV screening cutoff): 28 s on 4 vCPUs (Intel Xeon).", "r²SCAN single point with band energies (12 atoms, 128 k-points, bands at 8 k-points): 10 s on 4 vCPUs (Intel Xeon).", "r²SCAN single point with independent-particle optics (12 atoms, 250 k-points, 56 empty bands, k·p interpolation between the k-points): 92 s on 4 vCPUs (Intel Xeon).", "r²SCAN single point with independent-particle optics (12 atoms, 250 k-points, 1 k-point for the optics, 36 empty bands): 8 s on 4 vCPUs (Intel Xeon).", "Together these used 38 vCPU-minutes."]}}